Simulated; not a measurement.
{"formula": "Cs2SrNb2O7", "space_group": "C2/m", "property": "Bader charges", "method": {"name": "r²SCAN, with Bader's analysis of the density", "program": "our DFT code", "known_error": "In our tests on over 100 crystals, our DFT code's and VASP's mean charges of an element differed by 0.01 e in the median, and by about 0.3 e at most, in perchlorates, where our DFT code's match a calculation with all the electrons."}, "notes": ["Sites are numbered by element in the order of the structure's list, and are given only where an element's atoms differ by 0.05 e or more.", "A Bader charge is not an oxidation state: in a salt it's usually smaller, and in an alloy it also counts how the atoms share the space.", "Our own script averages the atoms' charges, and gives any maximum of the density on a bond between two like atoms of a non-metal or metalloid to those atoms.", "The remaining notes are on the crystal's structure and ground state.", "The gap in r²SCAN is typically 20 to 30% too narrow, by our tests."], "values": {"mean_charges_e": {"Cs": 0.85, "Sr": 1.65, "Nb": 2.84, "O": -1.29}, "charges_of_unlike_sites_e": {"O1": -1.36, "O2": -1.23, "O3": -1.3}, "mean_basin_volumes_Å3": {"Cs": 31.9, "Sr": 16.0, "Nb": 9.0, "O": 13.9}}, "structure": {"cell": {"a": 5.715, "b": 5.71, "c": 12.297, "beta": 103.19}, "sites": [["Cs", "4i", 0.1918, 0, 0.3804], ["Sr", "2a", 0, 0, 0], ["Nb", "4i", 0.4019, 0, 0.8266], ["O", "2b", 0, 0.5, 0], ["O", "4i", 0.3389, 0, 0.6725], ["O", "8j", 0.1748, 0.2503, 0.8417]], "relaxed_in": "r²SCAN", "starting_structure": "a calculated one from the Alexandria database"}, "ground_state": {"method": "r²SCAN", "program": "our DFT code", "energy_above_hull_meV_per_atom": 0, "magnetic_order": "none"}, "run_times": {"this_property": ["Our DFT code, r²SCAN single point with Bader charges (12 atoms, 192 k-points): 24 s on 4 vCPUs (Intel Xeon)."]}}